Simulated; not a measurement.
{"formula": "Ba2InSbSe5", "space_group": "Cmc2_1", "property": "the gap's shift by zero-point motion and by warming, and its slope", "method": {"name": "the gap with temperature, starting from the crystal as relaxed in r²SCAN+rVV10", "program": "VASP 6.6.1; our DFT code; the learned potential PET-OMAD; the learned potential PET-MAD; the learned potential PET-OMat", "settings": {"functional": "r2SCAN"}, "run_in": "r²SCAN", "in_general": "Second-order perturbation theory (Allen, Heine and Cardona, non-adiabatic) shifts the ground state's band edges by PBEsol's or r²SCAN's harmonic phonons, corrected for long polar waves. Thermal expansion comes from a learned potential, which relaxes the crystal itself, and its effect from the ground state's method. Anharmonicity, spin–orbit coupling and excitons are omitted. PBE's zero-point shifts mostly lie within 25% of measured ones (Miglio and others, 2020), and slopes are usually too gentle. A run that names no functional takes r²SCAN where the tool allows that for the crystal, and otherwise PBEsol. In our tests on 15 crystals, r²SCAN's zero-point shifts were 40% over measured ones at the median. PBEsol's shifts are ABINIT's or Quantum ESPRESSO 7.5's, with our own pseudopotentials. r²SCAN's are VASP's, from displaced supercells. Our scripts join the sums and work out α, the expansion, supercells' force constants and, outside ABINIT, the longest waves."}, "structure": {"cell": {"a": 4.304, "b": 19.022, "c": 13.157}, "sites": [["Ba", "4a", 0, 0.1134, 0], ["Ba", "4a", 0, 0.1297, 0.3788], ["In", "4a", 0, 0.4393, 0.2418], ["Sb", "4a", 0, 0.218, 0.6658], ["Se", "4a", 0, 0.0439, 0.6306], ["Se", "4a", 0, 0.2836, 0.0252], ["Se", "4a", 0, 0.3104, 0.3213], ["Se", "4a", 0, 0.3545, 0.687], ["Se", "4a", 0, 0.4963, 0.9121]], "relaxed_in": "r²SCAN+rVV10", "starting_structure": "a measured one from the Crystallography Open Database"}, "values": {"zero-point_shift_of_the_gap_with_r²SCAN's_phonons_in_meV": null, "shift_of_the_gap_at_300_K_from_the_static_crystal's_with_r²SCAN's_phonons_in_meV": null, "change_of_the_gap_with_temperature_near_300_K_with_r²SCAN's_phonons_in_meV/K": null, "change_of_the_gap_with_temperature_near_300_K_at_a_fixed_lattice_with_r²SCAN's_phonons_in_meV/K": null, "zero-point_shift_of_the_gap_at_a_fixed_lattice_with_r²SCAN's_phonons_in_meV": null, "shift_of_the_gap_at_300_K_at_a_fixed_lattice_with_r²SCAN's_phonons_in_meV": null, "band_gap_at_300_K_with_r²SCAN's_phonons_in_eV": null, "Fröhlich_coupling_α_of_the_more_strongly_coupled_carrier_with_r²SCAN's_phonons": null}, "notes_on_the_results": {"notes": ["The gap with temperature, by the non-adiabatic theory of Allen, Heine and Cardona in VASP, with r²SCAN's electrons and harmonic phonons in the ground state's own cell: no result. In r²SCAN it has an imaginary phonon, of 4i meV, away from Γ, so there are no harmonic vibrations to average over. So soft a mode depends on the functional and the meshes, and needn't mean that the crystal distorts. That phonon's wave vector is (0, 1, 0), in the reciprocal axes of the printed cell."]}, "run_times": {"this_calculation": ["Our DFT code, r²SCAN single point (18 atoms, 40 k-points): 73 s on 4 vCPUs (Intel Xeon).", "Our DFT code, r²SCAN DFPT permittivity and Born charges with their ground state (18 atoms, 40 k-points, further k-points of its own for the field's response): 2.2 min on 16 vCPUs (AMD EPYC).", "The learned potential PET-OMAD, relaxation, and quasi-harmonic phonons in supercells (18-atom unit cell): 3.2 min on 4 vCPUs (AMD EPYC).", "Our DFT code, r²SCAN+rVV10 single point, 4 runs (18 atoms, 80 k-points): 16 to 32 s each on 16 vCPUs (AMD EPYC), summing to 1.7 min.", "Our DFT code, r²SCAN+rVV10 single point with band energies, 4 runs (18 atoms, 20 k-points, bands at 22 k-points): 12 to 24 s each on 16 vCPUs, summing to 78 s.", "The learned potential PET-MAD, relaxation, and quasi-harmonic phonons in supercells (18-atom unit cell): 3.7 min on 4 vCPUs (AMD EPYC).", "The learned potential PET-OMat, relaxation, and quasi-harmonic phonons in supercells (18-atom unit cell): 3.1 min on 4 vCPUs (AMD EPYC)."]}}